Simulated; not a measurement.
{"formula": "BiFeO3", "space_group": "R3c", "property": "the elastic constants, and the bulk, shear and Young's moduli, in a hybrid", "method": {"name": "small strains in a hybrid, starting from the crystal as relaxed in r²SCAN0", "program": "dft", "run_in": "r²SCAN0", "as_run": ["The DFT code strained the relaxed crystal in r²SCAN0. Its stresses aren't corrected for its coarse k-mesh, since r²SCAN may not hold this insulator's state."], "by_quantity": ["bulk modulus: r²SCAN0, Hill's mean"], "in_general": "The crystal is strained slightly along each independent direction, in the hybrid that relaxed it and its own magnetic order. Each cell's atoms are relaxed on a coarse k-mesh, and r²SCAN's change of stress on a fine one corrects for that, except in a magnetic or correlated insulator, or where a strain nearly closes r²SCAN's gap. The moduli are Hill's means at 0 K. The DFT code relaxes the crystal and each strained cell's atoms, and gives the stresses. Our own scripts combine them and fit the constants."}, "caution": "Some of these results are doubtful; see the notes after them.", "values": {"bulk_modulus_in_GPa": 101, "shear_modulus_in_GPa": 43, "Young's_modulus_in_GPa": 113}, "structure": {"cell": {"a": 5.56, "c": 13.881}, "sites": [["Bi", "6a", 0, 0, 0], ["Fe", "6a", 0, 0, 0.2176], ["O", "18b", 0.1199, 0.3527, 0.2809]], "relaxed_in": "r²SCAN0", "starting_structure": "a measured one from the Crystallography Open Database"}, "notes_on_the_results": {"notes": ["The DFT code strained the relaxed crystal in r²SCAN0. Its stresses aren't corrected for its coarse k-mesh, since r²SCAN may not hold this insulator's state.", "Elastic constants in GPa (atoms relaxed under strains of about 1%, x along a and y in the plane of a and b): C₁₁ = 232, C₁₂ = 108, C₁₃ = 30.7, C₃₃ = 154, C₄₄ = 33.8, C₁₄ = 28.7.", "A polycrystal, by Hill's mean: bulk modulus 101 GPa, shear modulus 43.2 GPa, Young's modulus 113 GPa, Poisson's ratio 0.31. The crystal is so anisotropic that the mean is only a rough guide, since Reuss's and Voigt's bounds put the shear modulus between 30.5 and 55.8 GPa."]}, "run_times": {"this_calculation": ["r²SCAN0 relaxation in a fixed cell for the elastic constants, 5 runs (10 atoms, 50 k-points, spin-polarised): from 46 s to 55 s (both of those: 5 steps) on 16 vCPUs (AMD EPYC), summing to 4.0 min."]}}